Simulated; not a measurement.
{"formula": "Rb3NaMnCl6", "space_group": "R-3m", "property": "magnetic ground state among collinear orders", "method": {"name": "r²SCAN+U+rVV10 (U = 1.7 eV on Mn)", "program": "dft", "known_error": "On oxides and halides with a U in our tests, it told rightly whether a magnet has a net moment or is an antiferromagnet in 158 of 184, missed measured ordered moments by 0.3 μB on average, and gave an order to 10 of 11 that really have none. Its competing phases and elements may have used any of our builds. Put on one zero, their energies agreed within 0.13 meV per atom in nine of ten, but about one magnetic run in fifty ended in another state."}, "notes": ["The moments are spins alone, and a site's is that within a sphere whose radius is about 0.4 of its atom's shortest bond.", "In our tests on five chlorides and bromides, the gap in r²SCAN with a U was up to 1.5 eV too narrow."], "caution": "Some of these results are doubtful; see the notes after them.", "values": {"magnetic_order": "antiferromagnetic", "kind_of_order_is_decided_in_this_method": false, "net_moment_μB_per_formula_unit": 0.0, "site_moments_μB": {"Mn": [4.51, -4.51]}, "list_of_orders": [{"order": "the ground state's order (spins opposed in all of the Mn–Mn pairs at 6.75 Å and 1/3 at 7.95 Å)", "energy_meV_per_magnetic_atom": -0.5}, {"order": "spins opposed in none of the Mn–Mn pairs at 6.75 Å and 2/3 at 7.95 Å", "energy_meV_per_magnetic_atom": -0.4}, {"order": "spins opposed in all of the Mn–Mn pairs at 6.75 Å and all at 7.95 Å", "energy_meV_per_magnetic_atom": -0.1}, {"order": "parallel spins", "energy_meV_per_magnetic_atom": 0}]}, "structure": {"cell": {"a": 13.213, "c": 6.75}, "sites": [["Rb", "9d", 0.5, 0, 0.5], ["Na", "3b", 0, 0, 0.5], ["Mn", "3a", 0, 0, 0], ["Cl", "18h", 0.0899, 0.9101, 0.2277]], "relaxed_in": "r²SCAN+U+rVV10 (U = 1.7 eV on Mn)", "starting_structure": "a calculated one, made by putting other elements into a structure from the Materials Project or the Crystallography Open Database and relaxing it with the learned potential PET-OMat"}, "ground_state": {"method": "r²SCAN+U+rVV10", "program": "dft", "energy_above_hull_meV_per_atom": 61}, "notes_on_the_results": {"notes": ["By their coarse meshes of k-points, the list's energies can be several meV off.", "The lowest orders that were compared lie within 1 meV per magnetic atom of each other, so in this method the crystal would order only below about 10 K, if at all, unless other pairs of spins couple more strongly.", "The magnetic order is undecided, since the lowest states are too close to rank with confidence. One of them has a net moment of 5.0 μB per formula unit, and the values are for another. Spins are opposed in all of the Mn–Mn pairs at 6.75 Å and in 1/3 at 7.95 Å. The spins form alternating (101) layers, 5.8 Å apart. With its spins parallel, the net moment is 5.00 μB per formula unit, which counts the spin outside the spheres too.", "This is the lowest state found from four collinear starts. The list's distances and energies, per Mn, are from rougher runs with fewer k-points, on the structure relaxed from parallel spins. With the full k-points, and relaxed only where that promised a gain, this state lies 0.5 meV per Mn below parallel spins. Relaxing this order promised next to no gain, so its structure is the one to which the parallel start relaxed. The gap depends on the order: in r²SCAN+U+rVV10 and on the same k-points, another state, with a net moment of 5.0 μB per formula unit, has a gap that is 0.17 eV narrower."]}}